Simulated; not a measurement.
{"title": "an adsorbed NbF₃ taking F from the terrace, and leaving as NbF₄, on Nb(110) with 1 F on the cell's terrace", "sort": "a metal adatom's uptake of a ligand, and its desorption", "process": "chemical etching, by neutral molecules or atoms in a vacuum, with no ions, light or solvent", "equation": "*NbF₃ + *F → NbF₄(g)", "notation": "A star marks an atom or group that is bound to the metal, and (g) one molecule in the gas. The adatom is written with every ligand that touches it, whether or not that also touches the terrace.", "surface": "Nb(110), with one Nb adatom as *NbF₃, and 1 further F on the terrace in each cell (0.8 per nm²). A learned potential relaxed 240 arrangements, and DFT 3 of the lowest that have just those ligands on the adatom, a further F near it and a whole terrace. The lowest that kept those ligands and the terrace in DFT is used, and another form may be lower.", "series": [{"series": "A metal's adatom takes a ligand from the terrace and desorbs (the element that it takes: F; the atoms of that element that it already has: 3; its other ligands, which are O atoms: 0; the atoms of that element on the cell's terrace: 1)", "what_changes": "the metal and its face", "here": "Nb on Nb(110)"}, {"series": "A metal's adatom takes a ligand from the terrace and desorbs (the metal and its face: Nb on Nb(110); the atoms of that element that it already has: 3; its other ligands, which are O atoms: 0; the atoms of that element on the cell's terrace: 1)", "what_changes": "the element that it takes", "here": "F"}, {"series": "A metal's adatom takes a ligand from the terrace and desorbs (the metal and its face: Nb on Nb(110); the element that it takes: F; its other ligands, which are O atoms: 0; the atoms of that element on the cell's terrace: 1)", "what_changes": "the atoms of that element that it already has", "here": 3}, {"series": "A metal's adatom takes a ligand from the terrace and desorbs (the metal and its face: Nb on Nb(110); the element that it takes: F; the atoms of that element that it already has: 3; its other ligands, which are O atoms: 0)", "what_changes": "the atoms of that element on the cell's terrace", "here": 1}], "method": {"slab": "The slab was cut from the bulk crystal, with 4 atomic layers. The lowest 2 are held at the bulk's places. For this record DFT relaxed all but the 32 held atoms of the slab's 69 (Nb₆₅F₄), in a periodic cell of 11.41 by 11.41 Å at 109° (1.23 nm²) that is 22.5 Å high.", "dft": "Plane-wave PAW DFT, with a cutoff of 570 eV (around which the plane waves fade out), a 3×3 mesh of k-points centred on Γ, Gaussian smearing of 0.2 eV and a dipole correction. Each gas is one molecule in a box, at the same cutoff. Structures were converged on r²SCAN+rVV10's own forces, to 0.03 eV/Å unless a doubt says otherwise, by our optimiser, in which a learned potential only chooses the next point. Each energy is then a single point with a search for lower electronic states, magnetic ones included. The values in rev-vdW-DF2 and RPBE are such single points on r²SCAN+rVV10's structures, and not those methods' own minima or saddles. RPBE has no dispersion term, so can put a state that dispersion binds, as it does a large adsorbed molecule, far too high.", "search": "Paths were searched with the potential PET-MAD (PET-MAD-S 1.6, learned from r²SCAN without spin), with D3(BJ) added. From 2 choices of reacting atoms it relaxed 96 poses with the bonds half made, tried to climb from 5 of them to saddles, and drove the bonds from 26 other starts, and found 1 path. The choices were of these sorts: with F pulled along the terrace; with F pulled off the terrace. One of the lowest paths was then tried in DFT. Each saddle has a negative curvature in DFT, and was followed down on both sides. A lower path, or another reaction altogether, may exist. Beside those counts, a second search from 23 new starts, with another learned potential, offered DFT two further paths. A further search with the first potential set a terrace's F down all around the group, and pulled it in from 8 places where it came to rest. DFT's choice at that stage came from this last search, and the count of DFT's tries is of its paths alone. The path from those searches leaves out a move of over 1 Å on the terrace. So a learned potential tried 266 hops, turns and uptakes, in search of a whole route, with any minima that the terrace's symmetry or an exchange of like atoms relates taken as one. DFT sized 3 routes, by a few steps of relaxation at new minima, and across the proposed modes of new saddles. The record gives the best that DFT then followed, with each saddle converged and followed down on both sides, and from intermediate 4 on it's the earlier path. Not every saddle's vibrations were calculated, and at those without, only a few directions were tested for a second negative curvature.", "zero_point_terms": "They are harmonic, from the vibrations of 9 atoms at and around the reacting bonds, with all the others held.", "warnings": "The optimiser's points go through the program's interface for dynamics, which can warn of a trajectory's energy whenever the search jumps to an unrelated structure. A real change of electronic state at a given structure shows against its single point, and is then listed as a doubt."}, "known_errors": ["This sort of step hasn't been checked against measurements. In a related check of 14 measured bonds of H, O, Cl and I atoms to metals, r²SCAN+rVV10 overbound by a mean 12% (28% in the four with a halogen), where RPBE erred by 5%.", "In 25 such steps whose site and path were searched again, from other seeds and harder, the barrier moved by a mean 0.09 eV (16%). It fell by 0.1 to 0.2 eV in four, and rose by 0.1 to 0.5 eV in six. ", "Energies are electronic ones, extrapolated to no smearing, with no zero-point, thermal or entropy terms and no spin–orbit coupling. They hold for this slab and coverage, and the slab's size wasn't varied for this case.", "The adatom stands for one that a step edge, an ion or earlier etching has supplied, and the cost of making it isn't included. Real metals often etch through a thicker reacted layer, or as dimers and trimers, which weren't calculated."], "doubts": ["The leaving molecule has an open shell, for which semilocal DFT without spin–orbit coupling is less sure. That bears only on the energies to the gas."], "reacting_bonds": {"mechanism_searched": "The adatom binds one more F, which may also stay bound to the terrace. The path ends at the adsorbed NbF₄, if that has a minimum, and the desorption is then given only as an energy.", "bonds_to_form": ["Nb65–F69"], "bonds_free_to_break_or_stay": ["Nb49–F69", "Nb50–F69", "Nb54–F69"]}, "outcome": "5 saddles were found on the path. The step's largest rise is from the surface before the step to the products apart. The barrier's saddle is that of the approach across the terrace, with the new bond's atoms still 4.0 Å apart. The new bond forms over another saddle than the barrier's, which r²SCAN+rVV10 puts at +0.41 eV from the surface before the step. At the path's end the new ligand is on 1 terrace atom.", "values": [{"quantity": "barrier", "definition": "The energy of saddle 4 less that of the surface before the step. It's the path's largest rise from a minimum to a later saddle. Each method takes its own largest such value, among the sound states that it calculated, so in RPBE it's from the surface before the step to saddle 5.", "eV": {"r²SCAN+rVV10": 0.46, "rev-vdW-DF2": 0.31, "RPBE": 0.29}, "agreement": "The slab's 2 methods with dispersion span 0.15 eV, or 33% of r²SCAN+rVV10's value.", "zero_point_term_to_add_eV": {"r²SCAN+rVV10": -0.02}}, {"quantity": "reverse barrier", "definition": "The energy of saddle 4 less that of the path's end. It's the largest such rise on the way back from the path's end, from a minimum that has the new bond, and before any clearly lower one that lacks it. Each method takes its own largest such value, among the sound states that it calculated, so in RPBE it's from the path's end to saddle 5.", "eV": {"r²SCAN+rVV10": 0.37, "rev-vdW-DF2": 0.42, "RPBE": 0.46}, "agreement": "The slab's 2 methods with dispersion span 0.05 eV, or 14% of r²SCAN+rVV10's value.", "zero_point_term_to_add_eV": {"r²SCAN+rVV10": -0.02}}, {"quantity": "largest rise", "definition": "Each method's own largest rise from one state to a later one, between the reactants and the products, among the states that it calculated. In r²SCAN+rVV10 it's from the surface before the step to the products apart.", "eV": {"r²SCAN+rVV10": 3.91, "rev-vdW-DF2": 3.43, "RPBE": 2.12}, "agreement": "The slab's 2 methods with dispersion span 0.48 eV, or 12% of r²SCAN+rVV10's value.", "zero_point_term_to_add_eV": {"r²SCAN+rVV10": -0.04}}, {"quantity": "reaction energy", "definition": "The energy of the products apart less that of the surface before the step. It's negative where the step releases energy. The surface after was relaxed from this path's end, and may not be in its lowest form.", "eV": {"r²SCAN+rVV10": 3.91, "rev-vdW-DF2": 3.32, "RPBE": 1.95}, "agreement": "The slab's 2 methods with dispersion agree on the sign, and span 0.59 eV, or 15% of r²SCAN+rVV10's value. RPBE, without dispersion, has the same sign as r²SCAN+rVV10.", "zero_point_term_to_add_eV": {"r²SCAN+rVV10": -0.04}}, {"quantity": "reaction energy before anything leaves", "definition": "The energy of the path's end less that of the surface before the step. The path's end may not be the adsorbed product's lowest form.", "eV": {"r²SCAN+rVV10": 0.09, "rev-vdW-DF2": -0.11, "RPBE": -0.17}, "agreement": "The slab's 2 methods with dispersion disagree on the sign, and span 0.20 eV. RPBE, without dispersion, has the opposite sign to r²SCAN+rVV10.", "zero_point_term_to_add_eV": {"r²SCAN+rVV10": -0.01}}, {"quantity": "desorption energy of what leaves", "definition": "The energy of the products apart less that of the path's end. It includes the surface's relaxation afterwards, and no barrier to it was searched for. The path's end may not be the adsorbed product's lowest form.", "eV": {"r²SCAN+rVV10": 3.81, "rev-vdW-DF2": 3.43, "RPBE": 2.12}, "agreement": "The slab's 2 methods with dispersion agree on the sign, and span 0.38 eV, or 10% of r²SCAN+rVV10's value. RPBE, without dispersion, has the same sign as r²SCAN+rVV10.", "zero_point_term_to_add_eV": {"r²SCAN+rVV10": -0.03}}], "rate_constants": {"about": "log₁₀ of rates in s⁻¹ over one saddle at one site, by harmonic transition-state theory. Each takes its method's energies, and r²SCAN+rVV10's quantum vibrations of the atoms that the zero-point terms cover, with those under 50 cm⁻¹ raised to that. The spread is that of the methods with dispersion. It isn't the whole error, since tunnelling, other paths, anharmonic motion and the other atoms' entropy are left out. None is given where a barrier is too low for the theory, or from a molecule that the method binds by under 3kT. They haven't been checked against measurements, and aren't rates of growth or etching.", "tables": [{"of": "From the surface before the step over saddle 4. The products lie above this saddle, so the whole step can be far slower.", "rates": [{"celsius": 25, "log10_per_second": {"r²SCAN+rVV10": 5.4, "rev-vdW-DF2": 8.0, "RPBE": 8.6}, "spread_in_decades": 2.6}, {"celsius": 250, "log10_per_second": {"r²SCAN+rVV10": 8.8, "rev-vdW-DF2": 10.2, "RPBE": 10.6}, "spread_in_decades": 1.4}, {"celsius": 600, "log10_per_second": {"r²SCAN+rVV10": 10.5, "rev-vdW-DF2": 11.4, "RPBE": 11.6}, "spread_in_decades": 0.9}]}, {"of": "Backwards from the path's end over saddle 4.", "rates": [{"celsius": 25, "log10_per_second": {"r²SCAN+rVV10": 6.4, "rev-vdW-DF2": 5.6, "RPBE": 5.1}, "spread_in_decades": 0.8}, {"celsius": 250, "log10_per_second": {"r²SCAN+rVV10": 9.1, "rev-vdW-DF2": 8.6, "RPBE": 8.4}, "spread_in_decades": 0.5}, {"celsius": 600, "log10_per_second": {"r²SCAN+rVV10": 10.5, "rev-vdW-DF2": 10.2, "RPBE": 10.1}, "spread_in_decades": 0.3}]}]}, "notes": ["A separate search found no form of the adsorbed product that lies more than 0.05 eV below the path's end in r²SCAN+rVV10."], "states": {"about": "All of these are r²SCAN+rVV10's, unless a key names another method. An atom's number is its place in the cell, and a bonded neighbour is any atom within about 1.3 times the sum of the covalent radii, which at a saddle can be a mere contact. Energies count from the surface before the step, with any arriving gas far away. An imaginary wavenumber is from DFT's curvature along a direction that the optimiser's model gave, so its size is a lower limit. Atoms' moments are Hirshfeld's. Where a molecule has no bound empty level, its LUMO is a state of its box. A d band's centre is taken from 10 eV below the Fermi level to 5 eV above. The dipole is the whole cell's, and is positive where its positive end is on top.", "in_order": [{"state": "the surface before the step", "is": "a minimum", "energy_eV": 0.0, "lengths_Å": {"Nb65–F69": 4.5, "Nb49–F69": 4.91, "Nb50–F69": 4.46, "Nb54–F69": 5.5}, "bonded_neighbours_Å": {"Nb49": "11 Nb at 2.64 to 3.33", "Nb50": "10 Nb at 2.74 to 3.28", "Nb54": "10 Nb at 2.73 to 3.26", "Nb65": "F66 2.03, F67 2.03, F68 2.05, Nb49 2.64, Nb64 2.70, Nb61 2.96, Nb52 2.96", "F69": "Nb56 2.20, Nb51 2.20, Nb52 2.29"}, "bader_charges_e": {"Nb49": -0.13, "Nb50": -0.11, "Nb54": -0.11, "Nb65": 1.16, "F69": -0.79}, "work_function_eV": 4.37, "d_band_centres_from_the_fermi_level_eV": {"Nb49": 0.74, "Nb50": 0.75, "Nb54": 0.71, "Nb65": 0.37}, "dipole_e_Å": 0.23}, {"state": "the path's start", "is": "a minimum", "energy_eV": 0.0, "lengths_Å": {"Nb65–F69": 4.5, "Nb49–F69": 4.91, "Nb50–F69": 4.46, "Nb54–F69": 5.5}}, {"state": "saddle 1", "is": "a saddle", "energy_eV": 0.06, "lengths_Å": {"Nb65–F69": 4.91, "Nb49–F69": 5.32, "Nb50–F69": 4.2, "Nb54–F69": 5.05}, "angles_deg": {"Nb49–F69–Nb65": 29, "Nb50–F69–Nb65": 126, "Nb54–F69–Nb65": 161}, "imaginary_wavenumber_per_cm": 113, "bonded_neighbours_Å": {"Nb49": "11 Nb at 2.63 to 3.31", "Nb50": "10 Nb at 2.72 to 3.27", "Nb54": "10 Nb at 2.77 to 3.27", "Nb65": "F67 2.03, F66 2.05, F68 2.05, Nb49 2.63, Nb64 2.69, Nb52 2.95, Nb61 2.97", "F69": "Nb56 2.17, Nb51 2.17"}, "bader_charges_e": {"Nb49": -0.13, "Nb50": -0.1, "Nb54": -0.1, "Nb65": 1.16, "F69": -0.79}, "work_function_eV": 4.38, "dipole_e_Å": 0.22}, {"state": "intermediate 1", "is": "a minimum", "energy_eV": 0.0, "lengths_Å": {"Nb65–F69": 5.38, "Nb49–F69": 5.8, "Nb50–F69": 3.96, "Nb54–F69": 4.62}, "other_bonds_since_the_reactants": "Nb55–F69 formed, and Nb52–F69 parted"}, {"state": "saddle 2", "is": "a saddle", "energy_eV": 0.33, "lengths_Å": {"Nb65–F69": 6.08, "Nb49–F69": 5.56, "Nb50–F69": 3.14, "Nb54–F69": 3.88}, "angles_deg": {"Nb49–F69–Nb65": 139, "Nb50–F69–Nb65": 121, "Nb54–F69–Nb65": 160}, "imaginary_wavenumber_per_cm": 77, "bonded_neighbours_Å": {"Nb49": "11 Nb at 2.62 to 3.30", "Nb50": "10 Nb at 2.72 to 3.34", "Nb54": "10 Nb at 2.79 to 3.29", "Nb65": "F67 2.04, F66 2.05, F68 2.05, Nb49 2.62, Nb64 2.71, Nb52 2.98, Nb61 2.99", "F69": "Nb51 2.12, Nb55 2.13"}, "bader_charges_e": {"Nb49": -0.14, "Nb50": -0.03, "Nb54": -0.1, "Nb65": 1.16, "F69": -0.78}, "work_function_eV": 4.41, "dipole_e_Å": 0.2, "other_bonds_since_the_reactants": "Nb55–F69 formed, and Nb52–F69 and Nb56–F69 parted"}, {"state": "intermediate 2", "is": "a minimum", "energy_eV": 0.12, "lengths_Å": {"Nb65–F69": 5.5, "Nb49–F69": 4.59, "Nb50–F69": 2.22, "Nb54–F69": 3.27}, "other_bonds_since_the_reactants": "Nb55–F69 formed, and Nb52–F69 and Nb56–F69 parted"}, {"state": "saddle 3", "is": "a saddle", "energy_eV": 0.16, "lengths_Å": {"Nb65–F69": 5.27, "Nb49–F69": 4.29, "Nb50–F69": 2.18, "Nb54–F69": 2.78}, "angles_deg": {"Nb49–F69–Nb65": 30, "Nb50–F69–Nb65": 53, "Nb54–F69–Nb65": 71}, "imaginary_wavenumber_per_cm": 113, "bonded_neighbours_Å": {"Nb49": "11 Nb at 2.63 to 3.31", "Nb50": "F69 2.18, 10 Nb at 2.81 to 3.37", "Nb54": "10 Nb at 2.76 to 3.30", "Nb65": "F66 2.04, F67 2.04, F68 2.05, Nb49 2.63, Nb64 2.69, Nb61 2.98, Nb52 2.98", "F69": "Nb55 2.17, Nb50 2.18"}, "bader_charges_e": {"Nb49": -0.12, "Nb50": 0.19, "Nb54": -0.01, "Nb65": 1.15, "F69": -0.79}, "work_function_eV": 4.38, "dipole_e_Å": 0.23, "other_bonds_since_the_reactants": "Nb55–F69 formed, and Nb51–F69, Nb52–F69 and Nb56–F69 parted"}, {"state": "intermediate 3", "is": "a minimum", "energy_eV": 0.05, "lengths_Å": {"Nb65–F69": 5.03, "Nb49–F69": 3.97, "Nb50–F69": 2.23, "Nb54–F69": 2.25}, "other_bonds_since_the_reactants": "Nb55–F69 formed, and Nb51–F69, Nb52–F69 and Nb56–F69 parted"}, {"state": "saddle 4", "is": "a saddle", "energy_eV": 0.46, "lengths_Å": {"Nb65–F69": 4.0, "Nb49–F69": 3.02, "Nb50–F69": 2.14, "Nb54–F69": 2.11}, "angles_deg": {"Nb49–F69–Nb65": 42, "Nb50–F69–Nb65": 90, "Nb54–F69–Nb65": 114}, "imaginary_wavenumber_per_cm": 105, "bonded_neighbours_Å": {"Nb49": "11 Nb at 2.66 to 3.30", "Nb50": "F69 2.14, 10 Nb at 2.72 to 3.36", "Nb54": "F69 2.11, 10 Nb at 2.80 to 3.33", "Nb65": "F67 2.04, F68 2.04, F66 2.04, Nb64 2.66, Nb49 2.66, Nb52 2.96, Nb61 3.01", "F69": "Nb54 2.11, Nb50 2.14"}, "bader_charges_e": {"Nb49": 0.0, "Nb50": 0.22, "Nb54": 0.26, "Nb65": 1.18, "F69": -0.79}, "work_function_eV": 4.38, "dipole_e_Å": 0.23, "other_bonds_since_the_reactants": "Nb51–F69, Nb52–F69 and Nb56–F69 parted"}, {"state": "intermediate 4", "is": "a minimum", "energy_eV": 0.28, "lengths_Å": {"Nb65–F69": 3.42, "Nb49–F69": 2.27, "Nb50–F69": 2.23, "Nb54–F69": 2.22}, "other_bonds_since_the_reactants": "Nb51–F69, Nb52–F69 and Nb56–F69 parted"}, {"state": "saddle 5", "is": "a saddle", "energy_eV": 0.41, "lengths_Å": {"Nb65–F69": 2.67, "Nb49–F69": 2.21, "Nb50–F69": 2.27, "Nb54–F69": 2.67}, "angles_deg": {"Nb49–F69–Nb65": 63, "Nb50–F69–Nb65": 122, "Nb54–F69–Nb65": 138}, "imaginary_wavenumber_per_cm": 120, "bonded_neighbours_Å": {"Nb49": "F69 2.21, 11 Nb at 2.57 to 3.31", "Nb50": "F69 2.27, 10 Nb at 2.74 to 3.34", "Nb54": "10 Nb at 2.78 to 3.31", "Nb65": "F68 2.02, F67 2.03, F66 2.06, F69 2.67, Nb49 2.57, Nb64 2.73, Nb52 3.00, Nb61 3.03", "F69": "Nb49 2.21, Nb50 2.27, Nb65 2.67"}, "bader_charges_e": {"Nb49": 0.22, "Nb50": 0.14, "Nb54": 0.01, "Nb65": 1.27, "F69": -0.81}, "work_function_eV": 4.37, "dipole_e_Å": 0.23, "other_bonds_since_the_reactants": "Nb51–F69, Nb52–F69 and Nb56–F69 parted"}, {"state": "the path's end", "is": "a minimum", "energy_eV": 0.09, "lengths_Å": {"Nb65–F69": 2.02, "Nb49–F69": 2.22, "Nb50–F69": 3.57, "Nb54–F69": 3.75}, "bonded_neighbours_Å": {"Nb49": "F69 2.22, 11 Nb at 2.67 to 3.36", "Nb50": "10 Nb at 2.71 to 3.33", "Nb54": "10 Nb at 2.74 to 3.30", "Nb65": "F69 2.02, F68 2.02, F66 2.04, F67 2.04, Nb49 2.67, Nb64 2.68, Nb52 3.02, Nb61 3.02", "F69": "Nb65 2.02, Nb49 2.22"}, "bader_charges_e": {"Nb49": 0.29, "Nb50": -0.12, "Nb54": -0.1, "Nb65": 1.49, "F69": -0.75}, "work_function_eV": 4.43, "dipole_e_Å": 0.19, "other_bonds_since_the_reactants": "Nb51–F69, Nb52–F69 and Nb56–F69 parted"}, {"state": "the surface after the step", "is": "a minimum", "bonded_neighbours_Å": {"Nb49": "10 Nb at 2.77 to 3.30", "Nb50": "10 Nb at 2.77 to 3.30", "Nb54": "10 Nb at 2.77 to 3.29"}, "bader_charges_e": {"Nb49": -0.11, "Nb50": -0.11, "Nb54": -0.11}, "work_function_eV": 4.67, "dipole_e_Å": 0.04}, {"state": "the leaving gas", "is": "a molecule of NbF₄", "lengths_Å": {"Nb65–F69": 1.86}, "bonded_neighbours_Å": {"Nb65": "F69 1.86, F68 1.86, F66 1.86, F67 1.86", "F69": "Nb65 1.86"}, "bader_charges_e": {"Nb65": 2.58, "F69": -0.64}, "moments_muB": {"molecule": 1.0, "Nb65": 0.86}, "homo_lumo_gap_eV": {"r²SCAN+rVV10": 1.97}}]}, "structures": {"about": "Positions in Å of the reacting groups and the atoms that hold them, with the vacuum along +z. The minima and saddles are r²SCAN+rVV10's. The slab is periodic in its plane, so two bonded atoms may be printed a cell apart.", "the path's start": "Nb49 3.77 5.45 12.78; Nb50 2.82 8.11 12.88; Nb51 5.76 -0.06 12.95; Nb52 4.71 2.76 13.26; Nb54 5.73 8.04 12.91; Nb55 4.89 10.64 12.90; Nb56 7.69 2.70 12.93; Nb61 0.88 5.49 13.13; Nb64 1.86 2.74 13.02; Nb65 2.86 4.30 14.97; F66 4.41 3.04 15.35; F67 1.14 5.35 15.25; F68 1.66 2.65 15.18; F69 2.57 12.33 14.29", "saddle 1": "Nb49 3.79 5.42 12.77; Nb50 2.83 8.11 12.87; Nb51 5.75 -0.07 12.96; Nb52 4.73 2.75 13.19; Nb54 5.73 8.05 12.92; Nb55 4.85 10.68 12.93; Nb56 7.70 2.71 12.94; Nb61 0.91 5.47 13.14; Nb64 1.89 2.73 13.00; Nb65 2.92 4.26 14.96; F66 4.48 2.98 15.29; F67 1.21 5.32 15.26; F68 1.72 2.60 15.16; F69 2.97 12.05 14.30", "saddle 2": "Nb49 3.81 5.40 12.74; Nb50 2.84 8.03 12.85; Nb51 5.70 -0.02 12.99; Nb52 4.76 2.71 13.15; Nb54 5.76 8.03 12.91; Nb55 4.88 10.68 12.98; Nb56 7.64 2.75 12.86; Nb61 0.92 5.47 13.16; Nb64 1.89 2.73 13.02; Nb65 2.98 4.27 14.96; F66 4.53 2.97 15.26; F67 1.25 5.31 15.26; F68 1.79 2.62 15.18; F69 3.38 10.65 14.49", "saddle 3": "Nb49 3.83 5.41 12.76; Nb50 2.79 8.05 12.93; Nb51 5.73 -0.01 12.94; Nb52 4.80 2.68 13.16; Nb54 5.76 8.01 12.94; Nb55 4.80 10.76 12.95; Nb56 7.68 2.66 12.89; Nb61 0.95 5.48 13.15; Nb64 1.91 2.71 12.99; Nb65 2.97 4.23 14.95; F66 4.54 2.97 15.27; F67 1.24 5.27 15.26; F68 1.76 2.59 15.15; F69 3.79 9.41 14.32", "saddle 4": "Nb49 3.84 5.35 12.79; Nb50 2.72 8.14 12.92; Nb51 5.71 -0.02 12.92; Nb52 4.80 2.70 13.15; Nb54 5.75 8.02 12.97; Nb55 4.76 10.78 12.88; Nb56 7.70 2.67 12.90; Nb61 0.93 5.45 13.15; Nb64 1.89 2.69 12.96; Nb65 2.93 4.10 14.95; F66 4.51 2.85 15.26; F67 1.29 5.28 15.28; F68 1.74 2.46 15.12; F69 4.22 7.85 14.42", "saddle 5": "Nb49 3.88 5.40 12.76; Nb50 2.78 8.16 12.92; Nb51 5.74 0.00 12.94; Nb52 4.83 2.74 13.17; Nb54 5.71 8.05 12.98; Nb55 4.77 10.72 12.90; Nb56 7.71 2.65 12.91; Nb61 0.88 5.42 13.09; Nb64 1.92 2.74 13.02; Nb65 3.02 4.35 14.95; F66 4.56 3.03 15.28; F67 1.38 5.52 15.19; F68 1.90 2.68 15.20; F69 3.83 6.84 14.44", "the path's end": "Nb49 3.82 5.41 12.96; Nb50 2.80 8.13 12.84; Nb51 5.76 -0.05 12.91; Nb52 4.78 2.67 13.16; Nb54 5.73 8.10 12.84; Nb55 4.78 10.74 12.91; Nb56 7.68 2.65 12.91; Nb61 0.92 5.40 13.16; Nb64 1.88 2.66 12.96; Nb65 2.86 4.04 15.04; F66 4.51 2.87 15.28; F67 1.20 5.21 15.28; F68 1.68 2.39 15.15; F69 4.01 5.69 15.15"}, "run_times": ["search for an adatom's site with the learned potential PET-MAD and D3(BJ), 2 runs (69 atoms): 354 to 495 s each on 16 vCPUs (AMD EPYC, Intel Xeon).", "r²SCAN+rVV10 relaxation, with the learned potential PET-MAD choosing the steps, 11 runs (64 to 69 atoms): 183 to 463 s each on 16 vCPUs (AMD EPYC, AMD EPYC 9755, Intel Xeon).", "r²SCAN+rVV10 single point, with a search for lower electronic states, 23 runs (64 to 69 atoms): 698 to 2,642 s each on 16 vCPUs (AMD EPYC, AMD EPYC 9755, Intel Xeon, Intel Xeon 6975P-C).", "r²SCAN+rVV10 relaxations of a molecule in the DFT code, from several shapes and spins (5 atoms): 522 s on 8 vCPUs (AMD EPYC).", "search for the step's paths with the learned potential PET-MAD and D3(BJ) (69 atoms): 3,391 s on 16 vCPUs (AMD EPYC).", "starts for a second search with the learned potential PET-MAD and D3(BJ) (69 atoms): 342 s on 8 vCPUs (AMD EPYC).", "searches for saddles and their ends with a learned potential, and not DFT, 6 runs (69 atoms): 32 to 183 s each on one shared H100.", "single points on a second search's paths with the learned potential PET-MAD and D3(BJ) (69 atoms): 70 s on 4 vCPUs (AMD EPYC).", "r²SCAN+rVV10 search for saddles and their ends in the DFT code, with the learned potential PET-MAD choosing the steps, 3 runs (69 atoms): 1,285 to 4,447 s each on 16 vCPUs (AMD EPYC, Intel Xeon, Intel Xeon 6975P-C).", "r²SCAN+rVV10 relaxation of a molecule in the DFT code, with the learned potential PET-MAD choosing the steps, 2 runs (5 atoms): 64 to 95 s each on 8 vCPUs (Intel Xeon).", "r²SCAN+rVV10 single point of a molecule in the DFT code, with a search for lower electronic states, 2 runs (5 atoms): 37 to 63 s each on 8 vCPUs (AMD EPYC).", "rev-vdW-DF2 single point of a molecule in the DFT code, with a search for lower electronic states (5 atoms): 37 s on 8 vCPUs (Intel Xeon).", "RPBE single point of a molecule in the DFT code, with a search for lower electronic states (5 atoms): 29 s on 8 vCPUs (AMD EPYC).", "rev-vdW-DF2 single point, with a search for lower electronic states, 2 runs (69 atoms): 298 to 384 s each on 16 vCPUs (AMD EPYC, Intel Xeon).", "RPBE single point, with a search for lower electronic states, 2 runs (69 atoms): 532 to 853 s each on 16 vCPUs (AMD EPYC, Intel Xeon).", "rev-vdW-DF2 single points on 3 structures in the DFT code, with a search for lower electronic states, 2 runs (69 atoms): 1,293 to 3,811 s each on 16 vCPUs (AMD EPYC, Intel Xeon).", "RPBE single points on 3 structures in the DFT code, with a search for lower electronic states, 2 runs (69 atoms): 1,175 to 1,620 s each on 16 vCPUs (Intel Xeon).", "r²SCAN+rVV10 force constants by finite differences in the DFT code, 9 runs (64 to 69 atoms): 889 to 3,350 s each on 16 vCPUs (AMD EPYC, AMD EPYC 9755, Intel Xeon).", "r²SCAN+rVV10 force constants by finite differences in the DFT code (5 atoms): 425 s on 8 vCPUs (Intel Xeon).", "search for paths from an adatom's other sides with the learned potential PET-MAD and D3(BJ) (69 atoms): 1,360 s on 16 vCPUs (AMD EPYC).", "relaxations with a learned potential, and not DFT (69 atoms): 1 s on one shared H100.", "r²SCAN+rVV10 rough relaxation of a proposed saddle across its mode in the DFT code, with the learned potential PET-MAD choosing the steps, 11 runs (69 atoms): 148 to 307 s each on 16 vCPUs (AMD EPYC 9755, Intel Xeon 6975P-C, Intel Xeon Platinum 8488C).", "r²SCAN+rVV10 rough relaxation of a proposed minimum in the DFT code, with the learned potential PET-MAD choosing the steps, 8 runs (69 atoms): 195 to 282 s each on 16 vCPUs (AMD EPYC 9755, AMD EPYC 9845).", "rev-vdW-DF2 single points on 5 structures in the DFT code, with a search for lower electronic states (69 atoms): 2,331 s on 16 vCPUs (Intel Xeon 6975P-C).", "RPBE single points on 5 structures in the DFT code, with a search for lower electronic states (69 atoms): 2,307 s on 16 vCPUs (Intel Xeon 6975P-C)."]}